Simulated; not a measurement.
{"formula": "RbBa2CrCl8", "space_group": "P-1", "property": "relaxed structure and formation energy", "method": {"name": "r²SCAN+U+rVV10 (U = 1 eV on Cr)", "program": "dft", "known_error": "On oxides and halides with a U in our tests, it missed measured formation enthalpies by 0.03 eV per atom and volumes by 2% on average. Its competing phases and elements may have used any of our builds. Put on one zero, their energies agreed within 0.13 meV per atom in nine of ten, but about one magnetic run in fifty ended in another state."}, "notes": ["A learned potential took the relaxation's first steps, and DFT finished it. No distortion of lower symmetry was looked for, except any that an order of spins or orbitals brings, so the crystal may be unstable against one.", "The hull is built from a list of measured and predicted phases of these elements, in the same method. Most of those were relaxed by a learned potential and then loosely by DFT, which in a few left the potential's cell as it was.", "The energies of the metals with a U, and of O₂, F₂ and Cl₂, each have a shift that is fitted to measured formation enthalpies.", "A label such as Cl1 counts that element's sites, in the structure's order.", "The formation energy is relative to bcc Rb, bcc Ba, Cr's fitted energy and Cl₂'s fitted energy.", "Our list of phases has no other structure of this formula, so none was compared.", "Its gap is called direct or indirect in the zone of the magnetic cell, which is twice as large as the crystal's primitive cell and folds its bands.", "In our tests on five chlorides and bromides, the gap in r²SCAN with a U was up to 1.5 eV too narrow.", "r²SCAN+U+rVV10 can choose the wrong magnetic order, or give one to a crystal that really has none."], "caution": "Some of these results are doubtful; see the notes after them.", "structure": {"cell": {"a": 6.63, "b": 6.118, "c": 9.073, "alpha": 66.85, "beta": 88.12, "gamma": 83.05}, "sites": [["Rb", "1a", 0, 0, 0], ["Ba", "2i", 0.4765, 0.6146, 0.7144], ["Cr", "1g", 0, 0.5, 0.5], ["Cl", "2i", 0.0133, 0.4071, 0.2708], ["Cl", "2i", 0.2379, 0.7693, 0.3811], ["Cl", "2i", 0.2673, 0.1884, 0.623], ["Cl", "2i", 0.6027, 0.7607, 0.9693]], "relaxed_in": "r²SCAN+U+rVV10 (U = 1 eV on Cr)", "before_relaxation": {"source": "a calculated one from the Alexandria database", "space_group": "P-1", "cell": {"a": 6.684, "b": 7.464, "c": 8.935, "alpha": 67.13, "beta": 88.35, "gamma": 85.13}, "sites": [["Rb", "1a", 0, 0, 0], ["Ba", "2i", 0.4862, 0.5498, 0.7291], ["Cr", "1g", 0, 0.5, 0.5], ["Cl", "2i", 0.0093, 0.4618, 0.2465], ["Cl", "2i", 0.227, 0.744, 0.3948], ["Cl", "2i", 0.2671, 0.2587, 0.6003], ["Cl", "2i", 0.4566, 0.7803, 0.9423]]}}, "values": {"formation_energy_eV_per_atom": -2.291, "energy_above_hull_meV_per_atom": 64, "band_gap_eV": 2.4, "gap_is_direct": true, "least_direct_gap_eV": 2.4, "density_g_per_cm3": 3.44, "volume_Å3_per_atom": 27.99, "magnetic_order": "antiferromagnetic", "kind_of_order_is_decided_in_this_method": true, "net_moment_μB_per_formula_unit": 0.0, "dimensions_of_bonding": 3, "is_polar": false, "nearest_neighbours_Å": {"Cr–Cl": 2.34, "Ba–Cl": 2.96, "Rb–Cl": 3.23}, "neighbours": {"Rb": "8 Cl at 3.23 to 3.63 Å [4 more Cl at 4.13 to 4.14 Å]", "Ba": "9 Cl at 2.96 to 3.47 Å", "Cr": "6 Cl (2 at 2.34, 2 at 2.36 and 2 at 2.38 Å) [CrCl₆ octahedron]", "Cl1 and Cl2": "1 Cr at 2.34 to 2.36 Å, 2 Ba at 3.20 to 3.37 Å and 1 Rb at 3.48 to 3.52 Å", "Cl3": "1 Cr at 2.38 Å, 3 Ba (1 at 3.31, 1 at 3.40 and 1 at 3.47 Å) and 1 Rb at 3.63 Å", "Cl4": "2 Ba at 2.96 and 2.97 Å and 1 Rb at 3.23 Å"}, "lowest_mixture_of_other_formulas": [{"formula": "BaCl2", "space_group": "Pnma", "share_of_atoms": 0.5, "formation_energy_eV_per_atom": -2.955, "structure_is_from": "the Materials Project"}, {"formula": "Rb3Cr2Cl9", "space_group": "P6_3/mmc", "share_of_atoms": 0.389, "formation_energy_eV_per_atom": -1.846, "structure_is_by_analogy": true}, {"formula": "CrCl3", "space_group": "R-3", "share_of_atoms": 0.111, "formation_energy_eV_per_atom": -1.428, "structure_is_from": "the Materials Project"}], "energy_above_that_mixture_meV_per_atom": 64}, "notes_on_the_results": {"notes": ["The crystal's relaxation moved far from the starting structure.", "Through its 9 Cl, Ba shares faces with 1 Ba and 2 Cr, edges with 2 Ba, and corners with 4 Ba and 1 Cr. Through its 6 Cl, Cr shares faces with 4 Ba, and corners with 2 Ba. That count leaves out Rb.", "Occupations of the d shells' natural orbitals, out of 1 for each spin, with U = 1 eV on Cr: Cr, majority 0.99 × 2, 0.98, 0.38, 0.36 and minority 0.26, 0.25, 0.08 × 3."]}, "run_times": {"relaxation_and_ground_state": ["The learned potential PET-OMat, first guess at the structure, which DFT may not use (12 atoms): 10 s on 4 vCPUs (Intel Xeon).", "r²SCAN+U+rVV10 single point, 22 runs (spin-polarised): from 7 s (12 atoms, 32 k-points, light settings) to 48 s (24 atoms, 48 k-points, light settings) on 16 vCPUs, summing to 6.5 min.", "r²SCAN+U+rVV10 single point (12 atoms, 32 k-points, light settings): 18 s on 4 vCPUs (Intel Xeon).", "r²SCAN+U+rVV10 relaxation, 2 runs (12 atoms, spin-polarised): 19 s (32 k-points, 2 steps) and 28 s (30 k-points, 12 steps) on 16 vCPUs (Intel Xeon).", "r²SCAN+U+rVV10 single point with band energies, 3 runs (24 atoms, 60 k-points, spin-polarised): from 60 s (bands at 76 k-points) to 87 s (bands at 15 k-points) on 16 vCPUs (Intel Xeon), summing to 3.5 min.", "Together these used 2.9 vCPU-hours."]}}